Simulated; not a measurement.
{"formula": "Na(N2H4)2(BH4)", "space_group": "Cc", "property": "relaxed structure and formation energy", "method": {"name": "r²SCAN", "program": "dft", "known_error": "On compounds other than oxides and halides in our tests, it missed measured formation enthalpies by 0.06 eV per atom and volumes by 1.6% on average. Its competing phases and elements may have used one too. Put on one zero, their energies agreed within 0.13 meV per atom in nine of ten, but about one magnetic run in fifty ended in another state."}, "notes": ["The hull is built from a list of measured and predicted phases of these elements, in the same method. Most of those were relaxed by a learned potential and then loosely by DFT, which in a few left the potential's cell as it was.", "The formation energy leaves out zero-point energy, which matters with so much hydrogen, and in our tests those of compounds rich in N–H bonds lay 0.06 to 0.19 eV per atom below their measured enthalpies.", "A label such as N1 counts that element's sites, in the structure's order.", "The formation energy is relative to bcc Na, α-rhombohedral B, N₂ molecules and H₂ molecules.", "Our list of phases has no other structure of this formula, so none was compared.", "The gap in r²SCAN is typically 20 to 30% too narrow, by our tests."], "values": {"formation_energy_eV_per_atom": -0.191, "energy_above_hull_meV_per_atom": 227, "cohesive_energy_eV_per_atom": 3.22, "band_gap_eV": 5.69, "gap_is_direct": false, "least_direct_gap_eV": 5.71, "density_g_per_cm3": 1.13, "volume_Å3_per_atom": 8.3, "magnetic_order": "none", "dimensions_of_bonding": 3, "is_polar": true, "nearest_neighbours_Å": {"N–H": 1.02, "B–H": 1.22, "Na–H": 2.37}, "neighbours": {"Na": "3 H (1 at 2.37, 1 at 2.46 and 1 at 2.62 Å) and 4 N (2 at 2.52, 1 at 2.56 and 1 at 2.57 Å)", "B": "4 H (3 at 1.22 and 1 at 1.23 Å)", "N1, N2, N3 and N4": "2 H at 1.02 Å (106 to 107° apart), 1 N at 1.45 Å and 1 Na at 2.52 to 2.57 Å", "H1, H8 and H10": "1 B at 1.22 to 1.23 Å and 1 Na at 2.37 to 2.62 Å", "H2 and H12": "1 N at 1.02 Å, facing 1 N at 2.86 to 2.99 Å (N–H···N 115 to 125°, beyond van der Waals contact)", "H3, H4, H7 and H11": "1 N at 1.02 Å", "H5 and H9": "1 N at 1.02 Å, facing 1 N at 3.05 to 3.10 Å (N–H···N 120 to 125°, beyond van der Waals contact)", "H6": "1 B at 1.22 Å"}, "lowest_mixture_of_other_formulas": [{"formula": "NH3", "space_group": "P2_13", "share_of_atoms": 0.741, "formation_energy_eV_per_atom": -0.34, "structure_is_from": "the Materials Project"}, {"formula": "NaBH4", "space_group": "P4_2/nmc", "share_of_atoms": 0.111, "formation_energy_eV_per_atom": -0.383, "structure_is_from": "the Materials Project"}, {"formula": "BN", "space_group": "P6_3/mmc", "share_of_atoms": 0.074, "formation_energy_eV_per_atom": -1.379, "structure_is_from": "the Materials Project"}, {"formula": "NaH", "space_group": "Fm-3m", "share_of_atoms": 0.074, "formation_energy_eV_per_atom": -0.288, "structure_is_from": "the Materials Project"}], "energy_above_that_mixture_meV_per_atom": 227}, "structure": {"cell": {"a": 6.333, "b": 11.392, "c": 8.457, "beta": 101.6}, "sites": [["Na", "4a", 0, 0.077, 0.0011], ["B", "4a", 0.2232, 0.2515, 0.2496], ["N", "4a", 0.1973, 0.0924, 0.6558], ["N", "4a", 0.2127, 0.434, 0.668], ["N", "4a", 0.2918, 0.4086, 0.837], ["N", "4a", 0.2856, 0.0778, 0.8261], ["H", "4a", 0.0664, 0.2671, 0.14], ["H", "4a", 0.0751, 0.3874, 0.628], ["H", "4a", 0.0739, 0.1505, 0.6486], ["H", "4a", 0.1716, 0.373, 0.8855], ["H", "4a", 0.1712, 0.4797, 0.1619], ["H", "4a", 0.1683, 0.2473, 0.3803], ["H", "4a", 0.3085, 0.1323, 0.6023], ["H", "4a", 0.3119, 0.1597, 0.2255], ["H", "4a", 0.3362, 0.007, 0.3398], ["H", "4a", 0.3474, 0.3331, 0.2513], ["H", "4a", 0.405, 0.3448, 0.8411], ["H", "4a", 0.4192, 0.1293, 0.8564]], "relaxed_in": "r²SCAN", "before_relaxation": {"source": "a calculated one from the Materials Cloud three-dimensional crystals database, as copied in the data set Massive Atomic Diversity", "space_group": "Cc", "cell": {"a": 6.207, "b": 11.27, "c": 8.515, "beta": 100.98}, "sites": [["Na", "4a", 0, 0.0701, 0], ["B", "4a", 0.224, 0.2507, 0.2564], ["N", "4a", 0.1974, 0.0973, 0.659], ["N", "4a", 0.2084, 0.4362, 0.6678], ["N", "4a", 0.2886, 0.4051, 0.8314], ["N", "4a", 0.2904, 0.0783, 0.8244], ["H", "4a", 0.0596, 0.2596, 0.1493], ["H", "4a", 0.0645, 0.3912, 0.6254], ["H", "4a", 0.0671, 0.1544, 0.6559], ["H", "4a", 0.1652, 0.3674, 0.8803], ["H", "4a", 0.1714, 0.4747, 0.1657], ["H", "4a", 0.1729, 0.2465, 0.3894], ["H", "4a", 0.3083, 0.1409, 0.6035], ["H", "4a", 0.3253, 0.1599, 0.2337], ["H", "4a", 0.3408, 0.0089, 0.3345], ["H", "4a", 0.3406, 0.3379, 0.2516], ["H", "4a", 0.4064, 0.3405, 0.8322], ["H", "4a", 0.4286, 0.1304, 0.8558]]}}, "notes_on_the_results": {"notes": ["DFT reaches this structure both by itself and after a learned potential has taken the relaxation's first steps. No distortion of lower symmetry was looked for, except any that an order of spins or orbitals brings, so the crystal may be unstable against one.", "No moments survive from a start with parallel spins.", "The band gap is indirect, from the zone-boundary point k = (0.5, 0.5, −0.5) to Γ. The least direct gap lies at the zone-boundary point k = (0.5, 0.5, −0.5). Here k is in the reciprocal axes of the conventional cell."]}, "run_times": {"relaxation_and_ground_state": ["The learned potential PET-MAD, first guess at the structure, which DFT may not use (36 atoms): 33 s on 4 vCPUs (AMD EPYC).", "r²SCAN single point, 2 runs (36 atoms, 30 k-points, spin-polarised): 8 to 9 s each on 16 vCPUs (AMD EPYC).", "r²SCAN relaxation, 4 runs (36 atoms): from 10 s (24 k-points, 6 steps) to 18 s (30 k-points, 11 steps) on 16 vCPUs (AMD EPYC), summing to 55 s.", "r²SCAN single point with band energies, 2 runs (36 atoms, 30 k-points): 10 s (bands at 39 k-points) and 13 s (bands at 77 k-points) on 16 vCPUs (AMD EPYC).", "Together these used 28 vCPU-minutes."]}}